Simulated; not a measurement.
{"title": "A matched pair for the selective deposition of TiO₂: Ti(NMe₂)₄, with no inhibitor, on Ru(0001) and on Al₂O₃", "precursor": "Ti(NMe₂)₄ [tetrakis(dimethylamido)titanium]", "series": ["Selective deposition: each precursor, with no inhibitor, on two surfaces. The first is bare Ru(0001), and the second is amorphous Al₂O₃ with 7.2 OH per nm²", "Selective deposition: Ti(NMe₂)₄ [tetrakis(dimethylamido)titanium], with no inhibitor, on two surfaces. The first is bare Ru(0001), and the second is each member in turn"], "method": "Plane-wave PAW DFT, on periodic slabs. Learned potentials quenched any glass and proposed the poses and paths, and r²SCAN+rVV10 refined the lowest, so it gives the structures, bond lengths and charges. The other functionals' energies are single points on those structures, with hybrids only where the slab has a gap. A lower pose or path may exist, and only a few sorts of first reaction were searched.", "known_errors": "Such calculations failed our test of whether they predict a measured selectivity. A kinetic rule, which we fixed beforehand, turned their energies into a call of growth on one surface, on the other, or with no selectivity. It was right for 22 of 50 published cases (44%), where always saying “no selectivity” is right for 25. Of the 25 selective cases it got 6 and had 3 backwards, and it called 9 of the other 25 selective. Where all the functionals agreed it was right for 19 of 38. On 24 further cases it got 11, as does that same guess. This tests the slabs, the energies and that rule together, and says nothing of any one energy's accuracy. The simpler comparisons of rates that are given here weren't tested themselves, and neither they nor the methods' agreement should be read as a forecast of whether or where a film grows. Each surface is one small, ideal patch, which is taken to stay as it is. A rate is that of the most reactive site that was found, however scarce, so a face with few such sites can seem as reactive as one with many. Steps, grain boundaries, dirt, later reactions, the precursor's decomposition in the gas and the growth of nuclei are left out, so a ratio of first steps' rates isn't a film's selectivity. This method's transition states missed our check against measurements: r²SCAN+rVV10 put 18 of 19, mostly of small molecules on silicon and metals, lower against the gas than experiments do, and was off by 0.38 eV on average (76% of their mean size, or 3.7 decades in a rate at 250 °C), and rev-vdW-DF2 by 0.30 eV (59%). A second check judged r²SCAN+rVV10's mean errors by pass marks that we fixed beforehand. Its measurements are mostly of small molecules, and its desorptions mostly of weakly bound ones, near 200 K. The 55 free-energy barriers to desorption from metals were 22% off, mostly too high, which passes, but is no better than guessing one value for all (rev-vdW-DF2 was 30% off, mostly too low, and misses). Without Au and Ag r²SCAN+rVV10's error is 32%, which would miss. The 31 on bare oxides and graphite were 18% off, which passes (rev-vdW-DF2 was 29% off, and misses). The 20 prefactors of desorption were 1.5 decades off, mostly too high, which only just passes, but is no better than guessing one value for all. The 16 free-energy barriers to a first reaction on metals were 26% off, mostly too low, which misses (rev-vdW-DF2 was 26% off, mostly too low, and misses). The 14 free-energy barriers to a layer's decomposition on metals were 51% off, mostly too high, which misses, and is no better than guessing one value for all (rev-vdW-DF2 was 50% off, and misses). The worst was four times too high, in a perfect layer that left its fragments no free site, and 3 more layers gave no value. The 10 chances that a precursor reacts at a collision were 4.2 decades off, too high in 8, which misses, and is no better than guessing one value for all (rev-vdW-DF2 was 4.0 decades off, too high in 8, and misses). About half of those references are our estimates from the dose that saturates a face, whereas the calculation is for its best site. The 12 chances that H₂ or CH₄ reacts at a collision with a metal were 1.6 decades off, too high in 12, which passes (rev-vdW-DF2 was 1.0 decades off, too high in 10, and passes). The 43 full layers' densities were 27% off, which misses. On metals the outcome was right for 42 of 43 molecules that react on heating, and 18 of 27 that leave whole, which misses. Another 5 of its slowest cases hadn't ended. No rate was checked for a precursor of Mo, Ru or Hf, on a native oxide, or for any precursor on a layer. The Al₂O₃ slab isn't in its lowest form. The values here count from the slab as it was prepared, unless they say otherwise.", "definitions": "Energies are electronic ones, in eV, with no zero-point term. A binding energy, a top and a reaction energy count from the surface and the molecule apart, and are negative where they lie lower. A reaction's top is its highest saddle, or what stands in for one, and its products may lie higher still. Its barrier is that top above the whole molecule's bound state, as it's given. No barrier was searched between that state and the gas or a path's start, so the desorption barrier is taken as the binding's size. A reaction's values are those of the site where its path was followed, and its product may lie lower at another. A table of the fastest reaction's rates takes each method's own fastest at each temperature. A star marks what is bound to the surface, and ·H a molecule or ligand that has taken up a hydrogen.", "rates": {"about": "Rates are by transition-state theory, from each named method's energies on r²SCAN+rVV10's structures, with a value for each temperature. The spread is the range of the methods' logarithms. rev-vdW-DF2 and optB88-vdW are close kin, so their agreement shows little. Gases are ideal, with their translation, rigid rotation, symmetry number and spin. Calculated vibrations are r²SCAN+rVV10's harmonic ones, of the whole molecule and of the surface's light atoms that it engages. A small imaginary one counts as real, and any under 50 cm⁻¹ is raised to that. Estimated vibrations come from a rule of ours, which turns a gas's rigid motions into soft vibrations and is fitted to calculated ones, so their prefactors are only typical ones. On 919 calculated states, most of them outside that fit, it misses the free energy's thermal part by 12% on average (about 13-fold in a rate at 280 °C), and by far more with bulky ligands, so it's shifted to match a like calculated state where there is one. Every site is taken to cover 0.2 nm², to match the calculated one, to ignore its neighbours and to trap each molecule that strikes it while it's empty. Desorption follows from that by detailed balance. “At once” marks a constant over kT/h, about 10¹³ s⁻¹, where this theory fails and no spread is given. A reaction's rate is how fast an unreacted site is converted for good, if that were its only reaction. A product can fall back until its by-product leaves, or until a further step uses it up, which is assumed to take a second. Only the time that a site spends unreacted is counted, so a rate can exceed that step's. A reaction with no barrier, whose product lies below the bound molecule, is taken straight from the gas, with no wait as that molecule, so its rate is an upper limit. An H atom that splits off an arriving molecule on a metal is assumed not to return. The rate includes the wait for a molecule, so it can't exceed the collisions, and methods that all reach that limit may still differ on the barrier. Tunnelling, other conformers and a weakly bound molecule's free gliding are left out, so the spread isn't the whole error. These are single steps on an ideal face, and not rates of growth.", "celsius": [150, 250, 350], "pressures_Pa": {"precursor": 10}}, "surfaces": {"Ru(0001)": {"is": "bare Ru(0001)", "work_function_eV": {"r²SCAN+rVV10": 5.15}}, "Al₂O₃": {"is": "amorphous Al₂O₃ with 7.2 OH per nm²", "note": "This is one patch of 1.1 nm² of one glass, whose sites differ from each other and from other patches'.", "slab's_band_edges_from_the_vacuum_eV": {"r²SCAN+rVV10": {"highest_filled": -6.72, "lowest_empty": -2.14}, "HSE06-D3(BJ)": {"highest_filled": -7.6, "lowest_empty": -1.92}}}}, "precursor_on_the_clean_surfaces": {"Ru(0001)": {"cell": "1.01 nm², 64 atoms before the gas, 3×3 k-points and 510 eV", "doubts": ["Some of these results are doubtful; see the notes after them."], "whole_molecule": {"held_by": "3 bonds between its Ti and the face's Ru and 3 bonds between its N and the face's Ru", "shortest_distances_Å": {"its Ti to the face's Ru": 2.76, "its N to the face's Ru": 2.16}, "its_most_stretched_bond": "Ti–N, by 8%", "bader_charge_of_the_bound_molecule_e": -0.11, "binding_energy_eV": {"r²SCAN+rVV10": -3.74, "rev-vdW-DF2": -3.02, "optB88-vdW": -2.98, "spread": "0.76 eV (20%)"}, "vibrations": "calculated", "desorption": {"log10_prefactor_per_second_at_250_C": 23.8, "log10_rate_constant_per_second": {"r²SCAN+rVV10": [-20.6, -12.1, -6.3], "rev-vdW-DF2": [-12.0, -5.1, -0.5], "optB88-vdW": [-11.5, -4.8, -0.2], "spread": [9.1, 7.3, 6.1]}}}, "fastest_reaction_by_r²SCAN+rVV10_at_250_C": {"equation": "Ti(NMe₂)₄ → C₈H₂₃N₄Ti* + H*, by C–H scission", "doubts": ["Some of these results are doubtful; see the notes after them."], "sort": "scission of one of its C–H bonds", "lengths_at_its_top_Å": {"C–H, parting": 1.52}, "bader_charge_of_the_gas's_atoms_at_its_end_e": -0.6, "barrier_eV": {"r²SCAN+rVV10": 0.39, "rev-vdW-DF2": 0.37, "optB88-vdW": 0.45, "spread": "0.08 eV (21%)"}, "top_eV": {"r²SCAN+rVV10": -3.35, "rev-vdW-DF2": -2.65, "optB88-vdW": -2.53, "spread": "0.82 eV (24%)"}, "reaction_energy_eV": {"r²SCAN+rVV10": -4.35, "rev-vdW-DF2": -3.58, "optB88-vdW": -3.42, "spread": "0.93 eV (21%)"}, "vibrations": "calculated", "log10_prefactor_per_second_at_250_C": 13.1, "notes_on_the_results": {"doubts": ["On its path the molecule comes near its periodic image, so the values include that contact."]}}, "log10_rate_of_the_fastest_reaction_per_site_per_second": {"r²SCAN+rVV10": [4.2, 4.2, 4.1], "rev-vdW-DF2": [4.2, 4.2, 4.1], "optB88-vdW": [4.2, 4.2, 4.1], "spread": [0.0, 0.0, 0.0]}, "other_reactions": [{"equation": "Ti(NMe₂)₄ → Ti(NMe₂)₃* + NMe₂*", "no_result": "DFT followed it, but its top, its product or its rate was unsound, so its values are left out. As calculated it wasn't clearly faster than those that are given, though it might be."}], "notes_on_the_results": {"doubts": ["The bound molecule comes within 3.0 Å of its periodic image, so its energy includes that contact."]}}, "Al₂O₃": {"cell": "1.11 nm², 111 atoms before the gas, 1×1 k-points and 540 eV", "whole_molecule": {"held_by": "1 bond between its N and the face's Al and 1 hydrogen bond between its N and the face's H", "shortest_distances_Å": {"its N to the face's Al": 1.98, "its N to the face's H": 2.06}, "its_most_stretched_bond": "Ti–N, by 14%", "bader_charge_of_the_bound_molecule_e": 0.04, "binding_energy_eV": {"r²SCAN+rVV10": -1.61, "rev-vdW-DF2": -1.35, "optB88-vdW": -1.73, "HSE06-D3(BJ)": -1.57, "ωB97M-V": -1.72, "spread": "0.38 eV (24%)"}, "vibrations": "calculated", "desorption": {"log10_prefactor_per_second_at_250_C": 22.3, "log10_rate_constant_per_second": {"r²SCAN+rVV10": [5.2, 8.5, 10.7], "rev-vdW-DF2": [8.3, 11.0, 12.8], "optB88-vdW": [3.8, 7.4, 9.8], "HSE06-D3(BJ)": [5.7, 8.9, 11.0], "ωB97M-V": [4.0, 7.5, 9.9], "spread": [4.5, 3.6, 3.0]}}}, "fastest_reaction_by_r²SCAN+rVV10_at_250_C": {"equation": "O–H* + Ti(NMe₂)₄ → O–Ti(NMe₂)₃* + HNMe₂", "sort": "exchange of its NMe₂ with the face's O–H", "lengths_at_its_top_Å": {"O–H, parting": 1.01, "H–N, forming": 1.66, "Ti–O, forming": 2.34}, "barrier_eV": {"r²SCAN+rVV10": 0.34, "rev-vdW-DF2": 0.35, "optB88-vdW": 0.39, "HSE06-D3(BJ)": 0.38, "ωB97M-V": 0.49, "spread": "0.15 eV (44%)"}, "top_eV": {"r²SCAN+rVV10": -1.27, "rev-vdW-DF2": -0.99, "optB88-vdW": -1.34, "HSE06-D3(BJ)": -1.19, "ωB97M-V": -1.22, "spread": "0.35 eV (28%)"}, "reaction_energy_with_the_by_product_in_the_gas_eV": {"r²SCAN+rVV10": -2.06, "rev-vdW-DF2": -1.76, "optB88-vdW": -2.06, "HSE06-D3(BJ)": -2.12, "ωB97M-V": -2.2, "spread": "0.44 eV (21%)"}, "the_same_with_the_product_settled_to_a_lower_form_which_the_rates_do_not_use_eV": {"r²SCAN+rVV10": -2.18, "rev-vdW-DF2": -1.87, "optB88-vdW": -2.16, "HSE06-D3(BJ)": -2.23, "ωB97M-V": -2.32, "spread": "0.45 eV (21%)"}, "desorption_barrier_of_the_by_product_eV": "The products lie under 0.1 eV higher apart than where the path ended, which may be a strained state.", "vibrations": "calculated", "log10_prefactor_per_second_at_250_C": 11.4}, "log10_rate_of_the_fastest_reaction_per_site_per_second": {"r²SCAN+rVV10": [4.2, 4.1, 3.0], "rev-vdW-DF2": [4.0, 2.3, 0.8], "optB88-vdW": [4.2, 4.2, 3.5], "HSE06-D3(BJ)": [4.2, 3.9, 2.4], "ωB97M-V": [4.2, 4.0, 2.6], "spread": [0.2, 1.9, 2.7]}, "other_reactions": [{"equation": "Ti(NMe₂)₄ → TiC₈H₂₄N₄(H)*, with what it took from the face in brackets", "r²SCAN+rVV10": {"reaction_energy_eV": -2.14}, "notes_on_the_results": {"doubts": ["No barrier was found.", "At 250 °C its product mostly falls back."]}}]}}, "comparison": {"about": "These are calculated steps on ideal slabs, and no forecast of whether or where a film grows, even where the methods agree. A rule that we built on such steps called 22 of 50 published cases of selective deposition rightly (44%), where always saying “no selectivity” gets 25. What follows comes from the same states as the rates above. The precursor's uptake is how often an empty site gains it for at least a second. Where the bound molecule stays that long, every collision is assumed to count, less any that a calculated saddle before that state turns back. Otherwise it's the collisions times the chance of its likeliest reaction that leaves its central atom there. It has a range where a product can fall back or carry that atom off, or where the whole molecule, if it ignored its neighbours, would fill most sites but leaves within a second, as the further step that uses that state up takes a second or no time. Where r²SCAN+rVV10 has a by-product leave within that second, its calculated exit is the further step, and gives no range.", "log10_of_the_precursor's_uptake_on_Ru(0001)_over_that_on_Al₂O₃": {"r²SCAN+rVV10": [0.0, 0.1, "0.0 to 1.1"], "rev-vdW-DF2": [0.2, "0.0 to 1.9", "0.0 to 3.3"], "optB88-vdW": [0.0, 0.0, 0.7], "spread": [0.2, 1.9, 2.6]}, "at_250_C": "By r²SCAN+rVV10, on Ru(0001) the precursor binds by 3.7 eV and stays, and is assumed to be taken up at every collision, which is an upper limit, as any barrier on its way in is left out. On Al₂O₃ the precursor is taken up by reacting (O–H* + Ti(NMe₂)₄ → O–Ti(NMe₂)₃* + HNMe₂), at about 10^4 s⁻¹. Its calculated uptake is within tenfold on the two by r²SCAN+rVV10 and optB88-vdW, but left undecided between the two by rev-vdW-DF2. It's over 1 s⁻¹ on both by all 3 methods."}, "run_times": {"about": "Measured hours of all the calculations that this pair draws on, most of which other records share. A card is a GPU.", "programs": ["dft", "dft", "PET-MAD-S 1.6.0", "simple-dftd3 1.7"], "r²SCAN+rVV10": {"core_hours": 666.86}, "rev-vdW-DF2": {"core_hours": 16.49}, "optB88-vdW": {"core_hours": 21.94}, "HSE06-D3(BJ)": {"core_hours": 20.34, "card_hours": 0.01}, "ωB97M-V": {"core_hours": 16.14, "card_hours": 0.01}, "searches, and other runs": {"core_hours": 187.25, "card_hours": 0.11}}}